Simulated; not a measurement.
{"material": "amorphous In₆₄Hf₁₉Si₁₇ oxide", "nominal_atomic_percent": {"Hf": 7.09, "In": 23.88, "O": 62.69, "Si": 6.34}, "how_its_cells_were_made": "The learned potential PET-MAD-S 1.6 cooled 6 melts of about 100 atoms (starting temperature 3100 to 3600 K) at 68 to 80 K/ps, with its pressure corrected to DFT's, to 45% of their starting temperature, and then to 300 K in a few ps. VASP, in r²SCAN+rVV10 without spin, then relaxed each glass's atoms and volume at 0 K. Springs kept the hot anions from pairing. So fast a quench leaves more disorder than a real glass has, and the composition may really crystallise or unmix.", "cell": "Number 1 of 6. One cell's values scatter about the glass's.", "atoms_in_the_cell": {"Hf": 7, "In": 24, "O": 62, "Si": 6}, "structure": {"method": "A learned potential's quench, last relaxed in r²SCAN+rVV10 by our DFT code.", "cubic_cell_side_angstrom": 10.782, "positions_angstrom": {"Hf": [[9.74, 9.56, 4.82], [6.33, 6.54, 9.92], [7.45, 3.28, 0.92], [1.5, 10.5, 0.33], [9.83, 5.57, 9.77], [7.38, 5.14, 4.17], [10.58, 2.12, 9.82]], "In": [[4.39, 2.18, 9.8], [7.15, 8.08, 2.61], [10.18, 7.19, 2.08], [6.52, 9.9, 9.95], [1.28, 7.73, 9.39], [4.44, 3.36, 4.53], [1.41, 1.4, 4.67], [5.47, 0.73, 2.25], [4.2, 8.35, 0.7], [4.05, 7.4, 7.72], [10.49, 3.78, 2.0], [9.58, 4.01, 6.51], [1.68, 4.85, 4.28], [4.14, 7.0, 4.19], [2.56, 4.93, 10.33], [1.02, 7.3, 6.32], [2.57, 2.36, 1.7], [2.12, 10.66, 7.68], [1.95, 4.25, 7.35], [9.16, 0.36, 2.12], [7.49, 1.79, 5.0], [6.47, 4.54, 7.34], [8.56, 7.42, 7.25], [4.97, 5.06, 1.75]], "O": [[6.48, 4.93, 0.28], [1.03, 8.8, 4.3], [2.13, 10.63, 2.42], [8.07, 5.6, 6.22], [4.03, 1.86, 3.17], [8.41, 2.53, 9.94], [8.17, 8.69, 8.97], [9.01, 9.07, 2.98], [1.27, 0.87, 9.25], [0.5, 5.11, 6.06], [3.82, 3.67, 0.67], [8.58, 3.54, 4.64], [1.0, 3.3, 0.36], [8.92, 2.45, 2.01], [10.45, 6.92, 8.22], [9.3, 7.42, 0.17], [6.05, 1.91, 0.57], [9.97, 7.83, 5.75], [10.73, 9.35, 9.88], [7.97, 5.89, 8.88], [7.28, 0.66, 3.29], [8.39, 9.99, 0.37], [9.16, 4.67, 0.62], [9.56, 1.1, 8.33], [5.28, 10.07, 0.86], [7.9, 2.8, 7.2], [0.83, 6.11, 10.68], [5.27, 5.84, 8.33], [5.77, 9.13, 3.83], [7.64, 8.71, 5.7], [6.87, 0.6, 8.62], [10.54, 3.96, 8.63], [2.69, 6.4, 5.52], [6.45, 7.79, 0.72], [5.74, 4.69, 5.4], [6.52, 3.82, 2.8], [5.25, 8.32, 9.24], [0.29, 10.44, 6.54], [10.53, 0.4, 3.82], [8.77, 0.38, 5.89], [5.49, 10.23, 6.27], [3.03, 0.48, 5.76], [5.87, 6.43, 3.21], [8.47, 6.43, 3.09], [2.26, 8.6, 7.53], [0.78, 8.72, 1.65], [1.24, 2.92, 3.23], [3.17, 8.19, 2.72], [4.06, 0.82, 8.02], [10.64, 0.88, 0.67], [5.15, 7.72, 5.94], [6.08, 3.05, 8.82], [2.91, 3.41, 8.9], [0.4, 5.56, 2.84], [3.58, 4.97, 3.34], [2.62, 9.02, 10.29], [3.12, 0.98, 0.28], [0.02, 2.19, 6.24], [4.12, 6.34, 0.24], [2.43, 6.11, 8.39], [2.59, 3.3, 5.56], [5.44, 1.93, 5.79]], "Si": [[7.44, 2.08, 8.67], [4.53, 0.73, 6.46], [9.21, 8.91, 10.23], [6.07, 8.99, 5.42], [1.79, 9.11, 2.9], [10.01, 0.87, 6.83]]}}, "density": {"method": "The volume that VASP's r²SCAN+rVV10 gave after the learned potential's quench.", "known_error": "It was 4% from the measured density (root mean square) in 45 oxide glasses and dense films.", "g_per_cm3": 6.84}, "thermal_conductivity": {"method": "Calculated by the harmonic theory of Allen and Feldman, in r²SCAN+rVV10 without spin, by our plane-wave PAW DFT code. That relaxed the cell's atoms again at its volume, to 0.003 eV/Å, and found its force constants by perturbation theory, at 500 eV and Γ. They were interpolated to 4×4×4 wavevectors, with the long-ranged forces of the Born charges. A mode's diffusivity sums its couplings to the others by the heat flux, and we gave that sum's delta function a Gaussian's standard deviation of 1.1 meV, which is four spacings of the lower half of the modes. The modes have Bose–Einstein statistics, and the structure is frozen at every temperature. Anharmonicity, the long free paths of sound waves, any electrons' heat and a film's interfaces are left out.", "known_error": "It usually reads low, and it failed its check on films. For about 55 bulk oxide glasses at room temperature, it gave a median 0.8 of the measured value, and 0.65 to 1.1 for eight in ten. About a quarter of those were measured as diffusivities, which we multiplied by our own heat capacities. For 19 oxide and nitride films the median was 0.8 too, but that range was 0.5 to 1.6, and it predicted the changes between one laboratory's films no better than assuming none. In–Zn and In–Ga–Zn oxides read 0.45 to 0.75, and no oxide of Hf or Zr could be checked. Other temperatures are nearly unchecked, and the cold values can be much lower still, as Si₃N₄'s was at 100 K.", "at_300_k_w_per_m_k": 0.74, "along_x_y_and_z_at_300_k_w_per_m_k": [0.778, 0.733, 0.709], "by_temperature_w_per_m_k": {"100 K": 0.427, "150 K": 0.553, "200 K": 0.639, "250 K": 0.699, "300 K": 0.74, "400 K": 0.791, "500 K": 0.819, "600 K": 0.835}}, "dielectric_response": {"method": "Perturbation theory in r²SCAN+rVV10 by our DFT code, on a shifted 2×2×2 mesh, with the ions' part from the harmonic modes at Γ. One soft mode can dominate that part in a cell.", "known_error": "These weren't themselves checked against measurements. In 356 oxide cells both constants were a median 2% above those of a method in VASP, whose static constant erred by about 25% against measured oxides. That one was 1.6 to 1.8 times too high for five of nine films with much La or Zr, and only 0.4 to 0.6 of the four highest measured constants, those of Nb₂O₅, SrTa₂O₆, LaLuO₃ and a bismuth borate.", "electronic_dielectric_constant": 4.02, "static_dielectric_constant": 23.5, "mean_born_charges_e": {"Hf": 4.87, "In": 3.33, "O": -2.16, "Si": 3.33}}, "run_times": ["r²SCAN+rVV10 relaxation, perturbation theory with a field and Allen–Feldman sums in our DFT code (99 atoms): 610 s on 16 vCPUs (AMD EPYC)."]}